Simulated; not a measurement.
{"formula": "Ca2AlO3F", "space_group": "P4/nmm", "property": "elastic stiffness", "method": {"name": "r²SCAN, from the stresses under strains of about 1% with the atoms relaxed, at 0 K", "program": "dft", "known_error": "In our tests of r²SCAN on semiconductors and insulators without moments, the bulk modulus was typically 6% from the measured one (167 crystals), and the shear modulus 4%, mostly too high (57)."}, "notes": ["The constants are the independent ones, in Voigt's notation, with x along a and y in the plane of a and b.", "The first three moduli are a polycrystal's, as Hill's means of Reuss's and Voigt's bounds, and they give the sound speeds and the Debye temperature. The hydrostatic bulk modulus is a single crystal's, in the limit of zero pressure. The minimum conductivity is Cahill's estimate of what vibrations alone would carry in the same solid fully disordered, at high temperature, and isn't the crystal's.", "An elastically stable crystal can still have unstable vibrations.", "The remaining notes are on the crystal's structure and ground state.", "The gap in r²SCAN is typically 20 to 30% too narrow, by our tests."], "structure": {"origin_choice": 2, "cell": {"a": 3.636, "c": 12.302}, "sites": [["Ca", "2c", 0.25, 0.25, 0.1013], ["Ca", "2c", 0.25, 0.25, 0.3763], ["Al", "2c", 0.25, 0.25, 0.7698], ["O", "2c", 0.25, 0.25, 0.9168], ["O", "4f", 0.75, 0.25, 0.2563], ["F", "2c", 0.25, 0.25, 0.5645]], "relaxed_in": "r²SCAN", "starting_structure": "a calculated one from the Open Quantum Materials Database"}, "values": {"bulk_modulus_GPa": 135, "shear_modulus_GPa": 72.2, "young_modulus_GPa": 184, "poisson_ratio": 0.27, "elastically_stable": true, "elastic_constants_GPa": {"C11": 226, "C12": 114, "C13": 78.6, "C33": 222, "C44": 60.0, "C66": 122}, "density_g_per_cm3": 3.56, "hydrostatic_bulk_modulus_GPa": 134, "bulk_modulus_bounds_GPa": [134, 135], "shear_modulus_bounds_GPa": [69.2, 75.2], "universal_anisotropy_index": 0.44, "bulk_over_shear_modulus": 1.87, "young_moduli_along_x_y_z_GPa": [160, 160, 185], "linear_compressibilities_along_x_y_z_per_TPa": [2.27, 2.27, 2.9], "longitudinal_sound_speed_km_per_s": 8.06, "transverse_sound_speed_km_per_s": 4.51, "mean_sound_speed_km_per_s": 5.02, "debye_temperature_K": 659, "minimum_lattice_thermal_conductivity_W_per_m_K": 1.9}, "ground_state": {"method": "r²SCAN", "program": "dft", "energy_above_hull_meV_per_atom": 23, "magnetic_order": "none"}, "run_times": {"this_property": ["r²SCAN relaxation in a fixed cell for the elastic constants, 4 runs (14 atoms, 128 k-points, 5 steps): 12 to 14 s each on 16 vCPUs (AMD EPYC), summing to 51 s.", "r²SCAN relaxation in a fixed cell for the elastic constants (14 atoms, 128 k-points, 1 step): 8 s on 4 vCPUs (AMD EPYC).", "Together these used 14 vCPU-minutes."]}}